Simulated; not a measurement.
{"formula": "C17H14N2O", "space_group": "P-1", "property": "effective masses", "method": {"name": "r²SCAN+rVV10 without spin–orbit coupling or phonons, as the bare bands' conductivity masses, averaged over each edge's carriers at 300 K", "program": "The DFT code and BoltzTraP2 26.3.1"}, "notes": ["A carrier's mass is the harmonic mean over directions.", "The distance to the next band is the least at one k-point, among the states within 0.1 eV of the edge.", "A density-of-states mass gives the effective density of states at 300 K, and can lie under the conductivity mass where a band isn't parabolic.", "Values are capped at 50 mₑ. A heavier mass is only rough, and the interpolation's noise can make it far too light.", "Coordinates of k are in the reciprocal axes of the conventional cell.", "The remaining notes are on the crystal's structure and ground state.", "In a crystal of molecules, the gap in r²SCAN+rVV10 was typically 35 to 45% narrower than by G₀W₀ in our tests."], "values": {"electron_mass_mₑ": 5.0, "electron_masses_by_direction_mₑ": {"at 3° from [111]": 2.9, "at 7° from [11−1]": 4.5, "at 16° from [1−10]": 36}, "electron_density_of_states_mass_mₑ": 5.9, "effective_density_of_conduction_states_at_300_K_per_cm3": 3.6e+20, "conduction_bottom_at": "near k = (0.3, 0.14, 0.01)", "distance_to_the_next_conduction_band_eV": 0.02, "hole_mass_mₑ": 16, "hole_masses_by_direction_mₑ": {"at 7° from b": 9.1, "at 12° from a": 15, "at 7° from the normal to the ab plane": "over 50"}, "hole_density_of_states_mass_mₑ": 9.5, "effective_density_of_valence_states_at_300_K_per_cm3": 7.3e+20, "valence_top_at": "zone-boundary point k = (0, 0.5, 0)", "distance_to_the_next_valence_band_eV": 0.0}, "structure": {"cell": {"a": 7.586, "b": 9.4, "c": 9.575, "alpha": 94.69, "beta": 96.58, "gamma": 106.46}, "sites": [["C", "2i", 0.0107, 0.4332, 0.2062], ["C", "2i", 0.0397, 0.5392, 0.323], ["C", "2i", 0.071, 0.3061, 0.0141], ["C", "2i", 0.1022, 0.7717, 0.9548], ["C", "2i", 0.1448, 0.4377, 0.1148], ["C", "2i", 0.1419, 0.2025, 0.4749], ["C", "2i", 0.1574, 0.2592, 0.9053], ["C", "2i", 0.2072, 0.6524, 0.347], ["C", "2i", 0.2354, 0.9092, 0.0334], ["C", "2i", 0.2954, 0.7423, 0.7677], ["C", "2i", 0.3103, 0.5543, 0.1388], ["C", "2i", 0.3424, 0.8848, 0.7243], ["C", "2i", 0.3407, 0.66, 0.2557], ["C", "2i", 0.3999, 0.6464, 0.7384], ["C", "2i", 0.3988, 0.1648, 0.3741], ["C", "2i", 0.4483, 0.3086, 0.3338], ["C", "2i", 0.4955, 0.9309, 0.6556], ["H", "2i", 0.0639, 0.4672, 0.6069], ["H", "2i", 0.0341, 0.1384, 0.53], ["H", "2i", 0.0798, 0.2344, 0.3781], ["H", "2i", 0.1939, 0.9298, 0.1365], ["H", "2i", 0.2255, 0.3024, 0.5449], ["H", "2i", 0.2351, 0.736, 0.4382], ["H", "2i", 0.2429, 1.0075, 0.978], ["H", "2i", 0.2605, 0.96, 0.7436], ["H", "2i", 0.375, 0.8969, 0.0501], ["H", "2i", 0.3633, 0.5355, 0.7718], ["H", "2i", 0.37, 0.3857, 0.3558], ["H", "2i", 0.4152, 0.5615, 0.0694], ["H", "2i", 0.4715, 0.748, 0.2763], ["H", "2i", 0.4649, 0.9585, 0.3772], ["O", "2i", 0.2523, 0.1077, 0.4422], ["N", "2i", 0.1382, 0.6946, 0.8389], ["N", "2i", 0.2322, 0.2189, 0.8176]], "relaxed_in": "r²SCAN+rVV10", "starting_structure": "a measured one from the Crystallography Open Database"}, "ground_state": {"method": "r²SCAN+rVV10", "program": "dft", "energy_above_hull_meV_per_atom": 205, "magnetic_order": "none"}, "notes_on_the_results": {"notes": ["Holes, whose edge lies at the zone-boundary point k = (0, 0.5, 0): 9.11 mₑ at 7° from b, 15.2 at 12° from a and 69 at 7° from the normal to the ab plane, with a harmonic mean of 15.8. Their density-of-states mass, with all bands and valleys, is 9.47 mₑ. At the edge's own wavevector, the next band lies 0.12 eV lower. Among the states within 0.1 eV of the edge, that vertical distance falls to zero."], "on_the_method": {"known_error": "We have no test on crystals of molecules or on bands as narrow as its electrons' and holes', whose masses depend strongly on the functional, and whose real carriers often hop as small polarons."}}, "run_times": {"this_property": ["r²SCAN+rVV10 single point with band energies, 6 runs (68 atoms, 18 k-points): from 11 s (bands at 1 k-point) to 99 s (bands at 320 k-points) on 16 vCPUs (Intel Xeon), summing to 5.0 min.", "BoltzTraP2, band interpolation and Boltzmann transport (68 atoms, 8 bands, 344 irreducible k-points): 5 s on 4 vCPUs (Intel Xeon).", "Together these used 80 vCPU-minutes."]}}